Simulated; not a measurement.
{"formula": "Hf2Ru5GeB2", "space_group": "P4/mbm", "property": "orbital make-up of the electronic states", "method": {"name": "r²SCAN, with Löwdin's projections of the states", "program": "our DFT code", "known_error": "In our tests on 61 crystals, our DFT code and VASP agreed within 0.05 eV on a centre and 1 point on a share nine times in ten, but another choice of orbitals often changes a share by 10 to 60% of itself, and typically moves a centre by 0.1 eV, or by 0.3 for an early metal's d and 0.7 for a metal's p."}, "notes": ["Our DFT code projects the states on free atoms' orbitals, made orthogonal by Löwdin's method, and our own script averages over energy, so counts and shares are approximate.", "A shell's centre is the mean energy of the middle 80% of its filled states, over all its element's atoms, and its marks are the means around their 10% and 90% points. Its count includes its share of the bonds, so a formally empty shell has one too.", "Energies are from the Fermi level, and states are counted down to −12 eV, or −17 for Hf 5d, Ge 4s, Ge 4p and B 2p. A shell may have gaps between its marks, so its centre is a mean and needn't be a level. Weight in a distant band can pull a mark far out, and the centre too.", "Densities of states are of both spins, and are converged to about 5%, except beside narrow peaks and in dips. Those at the Fermi level are averaged over about 0.1 eV, so beside a steep edge they take in its tail.", "The rest of the states lies in shells that aren't named, such as most elements' outer s, or in no orbital, as between the atoms. Most metals' empty p shells aren't projected on, so their neighbours' counts and shares take in part of that weight.", "These states are calculated without spin–orbit coupling, which would split Hf 5d."], "values": {"filled_shells": {"Hf 5d": {"electrons_per_atom": 2.8, "centre_eV": -2.84, "lower_mark_eV": -6.2, "upper_mark_eV": -0.7}, "Ru 4d": {"electrons_per_atom": 7.3, "centre_eV": -2.67, "lower_mark_eV": -5.5, "upper_mark_eV": -0.7}, "Ge 4s": {"electrons_per_atom": 1.2, "centre_eV": -9.7, "lower_mark_eV": -11.1, "upper_mark_eV": -6.2}, "Ge 4p": {"electrons_per_atom": 2.7, "centre_eV": -4.04, "lower_mark_eV": -6.6, "upper_mark_eV": -1.4}, "B 2p": {"electrons_per_atom": 2.4, "centre_eV": -4.19, "lower_mark_eV": -6.0, "upper_mark_eV": -1.5}}, "states_at_the_fermi_level_per_eV_per_atom": 0.35, "mean_states_per_eV_per_atom_in_ranges_from_the_fermi_level": {"−1.5 to 0 eV": 0.88, "−0.3 to 0 eV": 0.55, "0 to 0.3 eV": 0.3, "0 to 1.5 eV": 0.26}, "shares_at_the_fermi_level_percent": {"Ru 4d": 66, "Hf 5d": 16, "B 2p": 4, "Ge 4p": 3, "the rest": 10}, "states_at_the_fermi_level_per_eV_per_atom_of_its_element": {"Hf 5d": 0.28, "Ru 4d": 0.46, "Ge 4s": 0.006, "Ge 4p": 0.11, "B 2p": 0.071}}, "structure": {"cell": {"a": 9.294, "c": 3.044}, "sites": [["Hf", "4g", 0.1751, 0.6751, 0], ["Ru", "2c", 0, 0.5, 0.5], ["Ru", "8j", 0.0698, 0.2138, 0.5], ["Ge", "2a", 0, 0, 0], ["B", "4g", 0.3762, 0.8762, 0]], "relaxed_in": "r²SCAN", "starting_structure": "a calculated one from the Alexandria database"}, "ground_state": {"method": "r²SCAN", "program": "our DFT code", "energy_above_hull_meV_per_atom": 0, "magnetic_order": "none"}, "notes_on_the_results": {"notes": ["Within 1.5 eV of the Fermi level the density of states, per eV and atom and averaged over about 0.1 eV, is highest (1.10) at −0.80 eV. Within 1.5 eV of the Fermi level it is lowest (0.11) at +1.00 eV."]}, "run_times": {"this_property": ["Our DFT code, r²SCAN single point with density of states (20 atoms, 192 k-points, 1,078-point k-mesh for the density of states): 84 s on 16 vCPUs (Intel Xeon)."]}}